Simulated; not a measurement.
{"formula": "Na3ScNp2Se6", "space_group": "C2/m", "property": "Mössbauer parameters", "of": {"nucleus": "237Np"}, "method": {"name": "r²SCAN+rVV10", "program": "dft", "known_error": "In our tests its isomer shifts missed 6 measured ones by 6 mm/s on average, of a range of 92."}, "notes": ["The parameters are for atoms at rest. They are calculated with harder PAW data than usual. Velocities are for the γ ray of 59.54 keV. The coupling is eQVzz, for the ground level's tabulated quadrupole moment Q of +3886 mb (Stone, IAEA, INDC(NDS)-0833, 2021).", "The isomer shift is against NpAl₂, from the density at the nucleus by a straight line that is fitted to the measured shifts of 6 sites. So few sites, of which only one is in a metal, make the known error itself unsure. The one of Np(VI) was missed by 16 mm/s when it was left out of the fit. We haven't compared this nucleus's calculated couplings with measured ones.", "Spin–orbit coupling is left out, which can move the gradients at and beside Np. In our tests it moved some heavy elements' by next to nothing, and Bi's in Bi₂Se₃ by over half.", "The gradients are those of the magnetic state, whose order, uneven filling of the orbitals or slight distortion can give a site a gradient or an asymmetry that the structure's symmetry forbids.", "The remaining notes are on the crystal's structure and ground state.", "A partly filled 5f shell has several states in r²SCAN, and a calculation can end in one that is up to 0.1 eV per atom above the lowest, with another gap and another ranking of the magnetic orders.", "The ground state's moments on neptunium are the spins alone, without the orbital moments that spin–orbit coupling brings. The real moments on neptunium, and their order, may be quite different, or they may vanish.", "r²SCAN puts the filled 5f levels of neptunium too high and the empty ones too low, so the real gap may be much wider than r²SCAN's.", "With spin–orbit coupling a gap in r²SCAN+rVV10 is usually too narrow, so it needn't be nearer the real one than the gap without.", "r²SCAN+rVV10 can choose the wrong magnetic order, or give one to a crystal that really has none."], "caution": "The crystal's structure or ground state is in some doubt; see the notes after the results.", "structure": {"cell": {"a": 7.164, "b": 12.412, "c": 7.237, "beta": 109.36}, "sites": [["Na", "2a", 0, 0, 0], ["Na", "4g", 0, 0.3307, 0], ["Sc", "2d", 0, 0.5, 0.5], ["Np", "4h", 0, 0.1663, 0.5], ["Se", "4i", 0.2627, 0, 0.731], ["Se", "8j", 0.2351, 0.3423, 0.7323]], "relaxed_in": "r²SCAN+rVV10", "starting_structure": "a calculated one from the Alexandria database"}, "values": {"sites": {"Np": {"isomer_shift_mm_per_s": 21, "quadrupole_coupling_mm_per_s": null}}}, "ground_state": {"method": "r²SCAN+rVV10", "program": "dft", "energy_above_hull_meV_per_atom": 14, "magnetic_order": "ferromagnetic"}, "notes_on_the_results": {"notes": ["At Np the calculation gives a quadrupole coupling eQVzz of +23.07 mm/s, from Vzz = +11.8 at 58° to its shortest bond (to Se) and η = 0.06, with Vzz in 10²¹ V/m².", "No quadrupole coupling is given as a value, since the f shell may be partly filled, and this calculation can't be relied on for which of its orbitals are filled.", "No hyperfine field is given, since at Np it usually comes mostly from the 5f electrons' orbital moment, which needs spin–orbit coupling.", "The remaining notes are on the crystal's structure and ground state.", "The gap depends on the magnetic order: on the k-points of the final runs in r²SCAN+rVV10, an order with opposed spins at +1.6 meV per Np has a gap about 0.4 eV wider than the given order's."]}, "run_times": {"this_property": ["r²SCAN+rVV10 single point with electric field gradients (12 atoms, 180 k-points, spin-polarised, 800 eV cutoff): 11 min on 32 vCPUs (Intel Xeon)."]}}